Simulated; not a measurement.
{"formula": "Ti3O5(OH)2", "space_group": "C2/m", "property": "the gap, split-off energies, and Rashba and valley splittings of an insulator", "method": {"name": "a study of the band edges with spin–orbit coupling, starting from the crystal as relaxed in r²SCAN+rVV10", "program": "dft", "settings": {"functional": "r2SCAN"}, "run_in": "r²SCAN with spin–orbit coupling", "as_run": ["The DFT code calculated the crystal again in r²SCAN with spin–orbit coupling, self-consistently and with no atom moved."], "in_general": "The DFT code finds the band edges self-consistently with spin–orbit coupling, on the ground state's structure. A Rashba or other linear coefficient is half the slope at which the spins' branches part, from where time reversal joins them. In r²SCAN, split-off energies lie typically 5% under the measurements in Carrier and Wei (arXiv:cond-mat/0403409). One giant Rashba splitting matches Sakano's photoemission (arXiv:1205.3005). The gaps are too narrow. The DFT code gives the levels and spins. Our own scripts take their differences and slopes, and take the crystal field out of a split-off energy by Hopfield's model."}, "notes": ["The DFT code calculated the crystal again in r²SCAN with spin–orbit coupling, self-consistently and with no atom moved.", "The crystal has an inversion, which with time reversal keeps every level twofold, so no band's spins are split."], "structure": {"cell": {"a": 15.793, "b": 3.724, "c": 9.412, "beta": 98.29}, "sites": [["Ti", "4i", 0.1229, 0, 0.349], ["Ti", "4i", 0.1736, 0, 0.0172], ["Ti", "4i", 0.2286, 0, 0.7162], ["O", "4i", 0.0131, 0, 0.3581], ["O", "4i", 0.0779, 0, 0.1165], ["O", "4i", 0.133, 0, 0.8322], ["O", "4i", 0.1695, 0, 0.545], ["O", "4i", 0.2393, 0, 0.244], ["O", "4i", 0.2936, 0, 0.9545], ["O", "4i", 0.3467, 0, 0.6699], ["H", "4i", 0.0163, 0, 0.104], ["H", "4i", 0.044, 0, 0.6983]], "relaxed_in": "r²SCAN+rVV10", "starting_structure": "a calculated one from the Materials Project"}, "values": {"band_gap_with_spin–orbit_coupling_in_r²SCAN_in_eV": 3.54, "split-off_energy_of_the_valence_edge_in_r²SCAN_in_eV": null, "spin_splitting_at_the_valence_edge_in_r²SCAN_in_meV": 0, "linear_coefficient_of_the_valence_edge's_spin_splitting_in_r²SCAN_in_eV_Å": 0, "share_of_Rashba's_pattern_in_the_valence_edge's_spins_in_r²SCAN_in_%": 0, "share_of_the_valence_edge's_spins_on_one_axis_in_r²SCAN_in_%": null, "overall_share_of_the_valence_edge's_spins_on_one_axis_in_r²SCAN_in_%": null, "split-off_energy_of_the_conduction_edge_in_r²SCAN_in_eV": null, "spin_splitting_at_the_conduction_edge_in_r²SCAN_in_meV": 0, "linear_coefficient_of_the_conduction_edge's_spin_splitting_in_r²SCAN_in_eV_Å": 0, "share_of_Rashba's_pattern_in_the_conduction_edge's_spins_in_r²SCAN_in_%": 0, "share_of_the_conduction_edge's_spins_on_one_axis_in_r²SCAN_in_%": null, "overall_share_of_the_conduction_edge's_spins_on_one_axis_in_r²SCAN_in_%": null, "valley_splitting_of_the_valence_edge_in_r²SCAN_in_meV": 0}, "notes_on_the_results": {"notes": ["Band gap with the coupling: 3.54 eV, indirect, from a point near k = (0.17, 0.14, 0.21) to the zone-boundary point k = (1, 0, 0), against 3.54 eV without it. Here k is in the reciprocal axes of the conventional cell.", "Without the coupling, neither edge is a threefold level that lies clear of the other bands, so no split-off energy is given."]}, "run_times": {"this_calculation": ["r²SCAN single point (24 atoms, 36 k-points): 11 s on 4 vCPUs (AMD EPYC).", "r²SCAN single point (24 atoms, 144 k-points): 12 s on 16 vCPUs (AMD EPYC).", "r²SCAN single point with band energies, 2 runs (24 atoms, 36 k-points): 9 s (bands at 46 k-points) and 11 s (bands at 89 k-points) on 16 vCPUs (AMD EPYC).", "r²SCAN single point with band energies (24 atoms, 36 k-points, bands at 15 k-points): 11 s on 4 vCPUs (AMD EPYC).", "r²SCAN+SOC single point with band energies (24 atoms, 36 k-points, with a search for the band edges over many further k-points): 16 s on 16 vCPUs (AMD EPYC).", "Together these used 14 vCPU-minutes."]}}